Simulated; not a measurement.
{"formula": "Mn5Pt6Cu", "space_group": "Immm", "property": "Bader charges", "method": {"name": "r²SCAN, with Bader's analysis of the density", "program": "our DFT code", "known_error": "In our tests on over 100 crystals, our DFT code's and VASP's mean charges of an element differed by 0.01 e in the median, and by about 0.3 e at most, in perchlorates, where our DFT code's match a calculation with all the electrons."}, "notes": ["Sites are numbered by element in the order of the structure's list, and are given only where an element's atoms differ by 0.05 e or more.", "A Bader charge is not an oxidation state: in a salt it's usually smaller, and in an alloy it also counts how the atoms share the space.", "Our own script averages the atoms' charges, and gives any maximum of the density on a bond between two like atoms of a non-metal or metalloid to those atoms.", "Electrons between the atoms, as in an electride, count as an atom's unless the density has a maximum there.", "The values leave out spin–orbit coupling.", "The remaining notes are on the crystal's structure and ground state.", "r²SCAN can give a metal moments that are too large, or that the real one lacks, and can choose the wrong order.", "r²SCAN's large moments on Mn made several metals' volumes over 5% too large in our tests."], "structure": {"cell": {"a": 3.97, "b": 7.344, "c": 11.921}, "sites": [["Mn", "2a", 0, 0, 0], ["Mn", "4i", 0, 0, 0.3345], ["Mn", "4j", 0.5, 0, 0.1662], ["Pt", "4h", 0, 0.2494, 0.5], ["Pt", "8l", 0, 0.2504, 0.1666], ["Cu", "2d", 0.5, 0, 0.5]], "relaxed_in": "r²SCAN", "starting_structure": "a calculated one from the Alexandria database"}, "values": {"mean_charges_e": {"Mn": 0.97, "Pt": -0.86, "Cu": 0.27}, "charges_of_unlike_sites_e": {"Pt1": -0.82, "Pt2": -0.87}, "mean_basin_volumes_Å3": {"Mn": 10.1, "Pt": 18.7, "Cu": 10.9}}, "ground_state": {"method": "r²SCAN", "program": "our DFT code", "energy_above_hull_meV_per_atom": 0, "magnetic_order": "antiferromagnetic"}, "run_times": {"this_property": ["Our DFT code, r²SCAN single point with Bader charges (24 atoms, 270 k-points, spin-polarised): 2.1 min on 16 vCPUs (Intel Xeon)."]}}